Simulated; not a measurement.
{"formula": "La2PdGa4Al3", "space_group": "P-4m2", "property": "relaxed structure and formation energy", "method": {"name": "r²SCAN", "program": "dft", "known_error": "On alloys and other crystals with few anions or none in our tests, it missed measured formation enthalpies by 0.05 eV per atom and volumes by 1.5% on average. Its competing phases and elements may have used any of our builds. Put on one zero, their energies agreed within 0.13 meV per atom in nine of ten, but about one magnetic run in fifty ended in another state."}, "notes": ["A learned potential took the relaxation's first steps, and DFT finished it. No distortion of lower symmetry was looked for, except any that an order of spins or orbitals brings, so the crystal may be unstable against one.", "The hull is built from a list of measured and predicted phases of these elements, in the same method. Most of those were relaxed by a learned potential and then loosely by DFT, which in a few left the potential's cell as it was.", "In our tests the cohesive energies of 22 transition metals missed by 0.4 eV per atom on average, and a compound carries its elements' errors in proportion.", "The states at the Fermi level are averaged over about 0.1 eV.", "A label such as Ga1 counts that element's sites, in the structure's order.", "Our list of phases has no other structure of this formula, so none was compared."], "values": {"formation_energy_eV_per_atom": -0.64, "energy_above_hull_meV_per_atom": 106, "cohesive_energy_eV_per_atom": 4.05, "band_gap_eV": 0.0, "states_at_fermi_level_per_eV_per_atom": 0.34, "unenhanced_sommerfeld_coefficient_mJ_per_K2_per_mol_of_atoms": 0.79, "density_g_per_cm3": 6.14, "volume_Å3_per_atom": 20.13, "magnetic_order": "none", "dimensions_of_bonding": 3, "is_polar": false, "nearest_neighbours_Å": {"Ga–Al": 2.52, "Pd–Ga": 2.58, "La–Al": 3.3}, "neighbours": {"La": "6 Al (4 at 3.30 and 2 at 3.45 Å), 8 Ga (4 at 3.33 and 4 at 3.43 Å) and 2 Pd at 3.45 Å", "Pd": "4 Ga at 2.58 Å, 4 Al at 3.07 Å and 4 La at 3.45 Å [distorted cuboctahedron]", "Ga1 and Ga2": "4 Al at 2.60 Å, 4 Ga at 3.07 Å and 4 La at 3.43 Å [distorted cuboctahedron]", "Ga3": "3 Al (1 at 2.52 and 2 at 2.58 Å), 2 Pd at 2.58 Å and 4 La at 3.33 Å", "Al1": "4 Ga at 2.58 Å, 4 Pd at 3.07 Å and 4 La at 3.45 Å [distorted cuboctahedron]", "Al2": "5 Ga (1 at 2.52 and 4 at 2.60 Å) and 4 La at 3.30 Å"}, "lowest_mixture_of_other_formulas": [{"formula": "LaPdGa2Al4", "space_group": "P4/mmm", "share_of_atoms": 0.48, "formation_energy_eV_per_atom": -0.669, "structure_is_from": "OQMD"}, {"formula": "LaGa2", "space_group": "P6/mmm", "share_of_atoms": 0.42, "formation_energy_eV_per_atom": -0.819, "structure_is_from": "the Materials Project"}, {"formula": "Pd2Al3", "space_group": "P-3m1", "share_of_atoms": 0.1, "formation_energy_eV_per_atom": -0.804, "structure_is_from": "the Materials Project"}], "energy_above_that_mixture_meV_per_atom": 106}, "structure": {"cell": {"a": 4.344, "c": 10.669}, "sites": [["La", "2g", 0, 0.5, 0.2515], ["Pd", "1a", 0, 0, 0], ["Ga", "1c", 0.5, 0.5, 0.5], ["Ga", "1d", 0, 0, 0.5], ["Ga", "2g", 0, 0.5, 0.8702], ["Al", "1b", 0.5, 0.5, 0], ["Al", "2g", 0, 0.5, 0.6342]], "relaxed_in": "r²SCAN", "before_relaxation": {"source": "a calculated one from the Alexandria database", "space_group": "P-4m2", "cell": {"a": 4.352, "c": 10.767}, "sites": [["La", "2g", 0, 0.5, 0.2507], ["Pd", "1a", 0, 0, 0], ["Ga", "1c", 0.5, 0.5, 0.5], ["Ga", "1d", 0, 0, 0.5], ["Ga", "2g", 0, 0.5, 0.8697], ["Al", "1b", 0.5, 0.5, 0], ["Al", "2g", 0, 0.5, 0.6358]]}}, "notes_on_the_results": {"notes": ["The formation energy is relative to double hcp La, fcc Pd (ferromagnetic in r²SCAN, unlike the real metal; the moments lower that metal by about 10 meV per Pd atom), α-Ga and fcc Al.", "No lower state came from starting with parallel or opposed spins."]}, "run_times": {"relaxation_and_ground_state": ["The learned potential PET-MAD, first guess at the structure, which DFT may not use (10 atoms): 12 s on 4 vCPUs (AMD EPYC).", "r²SCAN single point, 8 runs (10 atoms): from 6 s (196 k-points, light settings) to 30 s (192 k-points, spin-polarised, light settings) on 4 vCPUs, summing to 2.1 min.", "r²SCAN single point, 4 runs (20 atoms, spin-polarised, light settings): from 14 s (98 k-points) to 24 s (96 k-points) on 16 vCPUs (AMD EPYC), summing to 72 s.", "r²SCAN relaxation (10 atoms, 196 k-points, 5 steps): 8 s on 16 vCPUs (AMD EPYC).", "r²SCAN single point with band energies (10 atoms, 256 k-points, bands at 121 k-points): 12 s on 16 vCPUs (AMD EPYC).", "Together these used 34 vCPU-minutes."]}}